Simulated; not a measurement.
{"formula": "Li2SiO3", "space_group": "Cmc2_1", "property": "the cohesive energy, and the share of it that comes from correlation", "method": {"name": "AFQMC on cohesion, starting from the crystal as relaxed in r²SCAN", "program": "Our DFT code; VASP 6.6.1", "as_run": ["Our DFT code calculated the energy by auxiliary-field quantum Monte Carlo (AFQMC) for the structure that r²SCAN relaxed, in a supercell of 12 atoms at one k-point, with a basis made from PBEsol's orbitals. VASP carried it to the infinite crystal by the random-phase approximation (RPA) on Hartree–Fock orbitals."], "by_quantity": ["cohesive energy: AFQMC"], "in_general": "Auxiliary-field quantum Monte Carlo (AFQMC), without a constraint, in a supercell of up to 168 electrons, carried to the infinite crystal by Hartree–Fock and the random-phase approximation (RPA). It leaves out vibrations and spin–orbit coupling. Our DFT code does the random walk, with harder atomic datasets than a ground state's, at their own cutoff. VASP gives Hartree–Fock and the RPA. Our own scripts choose the supercells, extrapolate in the basis and the k-mesh, and add the parts.", "caveats": ["The error is judged from tests against measurements, the walk's noise and the supercell's shape."]}, "notes": ["Our DFT code calculated the energy by auxiliary-field quantum Monte Carlo (AFQMC) for the structure that r²SCAN relaxed, in a supercell of 12 atoms at one k-point, with a basis made from PBEsol's orbitals. VASP carried it to the infinite crystal by the random-phase approximation (RPA) on Hartree–Fock orbitals.", "The error is judged from tests against measurements, the walk's noise and the supercell's shape. Much of it cancels between two forms of one formula, whose corrections have differed by about 0.02 eV per atom in our runs. The walk had 156 orbitals, and was carried to a complete basis by walking with more for each electron in the same cell. The last part of that way is by a rule that we fitted on smaller crystals and free atoms. It adds 0.31 eV per atom to the crystal's energy, which the free atoms' calculated part largely cancels."], "caution": "Some of these results are doubtful; see the notes after them.", "structure": {"cell": {"a": 9.354, "b": 5.364, "c": 4.665}, "sites": [["Li", "8b", 0.1741, 0.1562, 0], ["Si", "4a", 0, 0.3282, 0.4959], ["O", "4a", 0, 0.3844, 0.8503], ["O", "8b", 0.1452, 0.1902, 0.4127]], "relaxed_in": "r²SCAN", "starting_structure": "a measured one from the Crystallography Open Database"}, "values": {"cohesive_energy_by_AFQMC_in_eV_per_atom": 5.5, "correction_by_AFQMC_to_the_cohesive_energy_in_eV_per_atom": 0.04, "share_of_the_cohesive_energy_that_comes_from_correlation_in_%": 30}, "notes_on_the_results": {"notes": ["Cohesive energy by AFQMC: 5.50 ± 0.07 eV per atom, from free atoms that are calculated in the same way, without zero-point motion.", "r²SCAN itself gives 5.46 eV per atom, so the correction by AFQMC is 0.04 ± 0.07.", "That correction is no more than its error, so it doesn't settle whether the two methods disagree.", "On the same structure, Hartree–Fock gives 3.85 eV per atom, and with the RPA's correlation on its orbitals it gives 5.16. The walk adds 0.34 to that, since the RPA overstates the free atoms' correlation more than the crystal's. So correlation gives 30 ± 1% of the cohesive energy."], "on_the_method": {"uncertainty_of_the_calculation": {"cohesive energy": "0.07 eV per atom"}}}, "run_times": {"this_calculation": ["Our DFT code, PBEsol ground state (12 atoms, 3×3×3 k-mesh): 6 s on 4 vCPUs (AMD EPYC).", "Our DFT code, free-projection AFQMC energy with its PBEsol orbitals (12 atoms, 1 k-point, 48 correlated electrons, 156 orbitals, statistical error of 0.6 meV per atom): 6.7 min on 16 vCPUs (AMD EPYC).", "Our DFT code, free-projection AFQMC energy with its PBEsol orbitals (12 atoms, 1 k-point, 48 correlated electrons, 288 orbitals, statistical error of 0.6 meV per atom): 14 min on 32 vCPUs (Intel Xeon)."]}}